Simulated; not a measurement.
{"formula": "Ni2SiO4", "space_group": "Fd-3m", "property": "the elastic constants, and the bulk, shear and Young's moduli", "method": {"name": "small strains, starting from the crystal as relaxed in revPBE", "program": "our DFT code", "run_in": "revPBE", "as_run": ["Our DFT code strained the relaxed crystal, in revPBE."], "in_general": "The cell is strained slightly along each independent direction, its atoms are relaxed, and the elastic constants are read from the stresses, in the ground state's own method and magnetic order. The moduli are Hill's means for a dense polycrystal at 0 K. They say how a perfect crystal gives at first, and nothing of when it yields or breaks. Our DFT code, VASP or ABINIT gives the forces and stresses, and our own scripts fit the constants to them. Outside our DFT code they also relax the atoms, and they correct VASP's stress for its cutoff."}, "notes": ["Our DFT code strained the relaxed crystal, in revPBE."], "values": {"bulk_modulus_in_GPa": 185, "shear_modulus_in_GPa": 84, "Young's_modulus_in_GPa": 218}, "structure": {"origin_choice": 2, "cell": {"a": 8.179}, "sites": [["Ni", "16c", 0, 0, 0], ["Si", "8b", 0.375, 0.375, 0.375], ["O", "32e", 0.2565, 0.2565, 0.2565]], "relaxed_in": "revPBE", "starting_structure": "a measured one from the Crystallography Open Database"}, "notes_on_the_results": {"notes": ["Elastic constants in GPa (atoms relaxed under strains of about 1%, averaged over magnetic domains): C₁₁ = 298, C₁₂ = 128, C₄₄ = 82.7.", "A polycrystal, by Hill's mean: bulk modulus 185 GPa, shear modulus 83.7 GPa, Young's modulus 218 GPa, Poisson's ratio 0.30."]}, "run_times": {"this_calculation": ["Our DFT code, revPBE relaxation in a fixed cell for the elastic constants, 5 runs (28 atoms, 64 k-points, spin-polarised): from 28 s to 39 s (both of those: 5 steps) on 16 vCPUs, summing to 2.8 min."]}}